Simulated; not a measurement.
{"formula": "CsBiCdTe3", "space_group": "Cmcm", "property": "phonon spectrum", "method": {"name": "harmonic phonons by finite displacements in r²SCAN+rVV10", "program": "Our DFT code for the forces and phonopy 4.13 for the interpolation, with our own scripts for the force constants and sums", "known_error": "In our tests of r²SCAN, 11 of 136 crystals with a measured structure had an imaginary mode, and in 7 crystals whose lowest mode was at 20i to 73i cm⁻¹, VASP's lay within 9 cm⁻¹ of it."}, "notes": ["The force constants are from frozen waves at 6 distinct wavevectors, on a superlattice that is at least 9 Å across.", "The LO–TO splitting is from Born charges and ε∞ found by perturbation theory in our DFT code with r²SCAN.", "The optical frequencies at Γ are without the shift of the longitudinal modes.", "The zone's boundary is listed only where a wave doubles the cell.", "The dispersion's lines are in the reciprocal axes of the conventional cell, and run from Γ up to the wave that doubles the primitive cell. A point with * is interpolated, which is least sure for the lowest branches, and can make a real mode imaginary. At ζ = 0 the longitudinal modes have their shift for that direction. On a superlattice under 10 Å across, a low mode with * can be off by half or more, as one was in our test of HfVGe.", "A negative frequency is an imaginary one.", "Wavevectors q are in the reciprocal axes of the conventional cell. After ≡ comes the shortest equivalent one.", "The vibrations are calculated without spin–orbit coupling, which can shift them with such heavy atoms.", "The remaining notes are on the crystal's structure and ground state.", "The ground state's two gaps alone don't show whether spin–orbit coupling has inverted the bands.", "Without spin–orbit coupling, the gap in r²SCAN+rVV10 of a compound of Pb, Bi or Po can be far wider than the real one, as it is in PbTe and Bi₂Te₃.", "With spin–orbit coupling a gap in r²SCAN+rVV10 is usually too narrow, unless the bands are inverted, so it needn't be nearer the real one than the gap without."], "caution": "Some of these results are doubtful; see the notes after them.", "values": {"has_imaginary_modes": true, "most_imaginary_frequency_cm-1": -14, "most_imaginary_at": "q = (1/2, 1/2, 0)", "highest_frequency_cm-1": 163, "optical_frequencies_at_gamma_cm-1": [15, 34, 37, 40, 40, 47, 48, 52, 53, 53, 54, 56, 57, 61, 63, 65, 68, 80, 95, 97, 100, 103, 104, 114, 116, 117, 119, 120, 121, 132, 147, 158, 158], "highest_longitudinal_frequency_at_gamma_cm-1": 163, "frequencies_at_zone_boundary_cm-1": {"q = (1/2, 1/2, 0)": [-14, 28, 36, 39, 41, 43, 44, 49, 52, 54, 56, 57, 59, 60, 66, 66, 68, 68, 72, 75, 83, 89, 90, 94, 97, 100, 101, 114, 118, 121, 128, 131, 134, 136, 153, 159], "q = (1, 0, 0) ≡ (0, 1, 0)": [8, 20, 20, 28, 34, 37, 40, 41, 43, 45, 46, 51, 52, 56, 56, 62, 62, 64, 66, 67, 83, 95, 96, 102, 103, 104, 115, 116, 118, 120, 121, 121, 132, 152, 155, 160], "q = (0, 0, 1/2)": [17, 17, 21, 21, 37, 37, 41, 41, 48, 48, 52, 52, 55, 55, 59, 59, 64, 64, 71, 71, 96, 96, 101, 101, 107, 107, 117, 117, 120, 120, 123, 123, 139, 139, 161, 161], "q = (1, 0, 1/2) ≡ (0, 1, 1/2)": [22, 22, 28, 28, 36, 36, 42, 42, 49, 49, 51, 51, 53, 53, 59, 59, 63, 63, 71, 71, 95, 95, 100, 100, 110, 110, 117, 117, 119, 119, 121, 121, 141, 141, 160, 160], "q = (1/2, 1/2, 1/2)": [34, 34, 37, 37, 44, 44, 49, 49, 54, 54, 58, 58, 60, 60, 65, 65, 68, 68, 76, 76, 90, 90, 96, 96, 97, 97, 107, 107, 120, 120, 132, 132, 134, 134, 156, 156]}, "dispersion_cm-1": {"(ζ, 0, 0)": {"ζ = 0": [0, 0, 0, 15, 34, 37, 40, 46, 47, 48, 51, 53, 54, 55, 56, 57, 63, 65, 68, 80, 95, 97, 100, 103, 104, 108, 114, 116, 117, 119, 120, 132, 135, 147, 158, 158], "ζ = 1/2*": [-14, 29, 37, 39, 39, 44, 44, 49, 50, 51, 57, 57, 61, 62, 66, 67, 67, 68, 71, 76, 83, 89, 90, 94, 97, 100, 102, 114, 118, 121, 128, 131, 134, 136, 153, 159], "ζ = 1": [8, 20, 20, 28, 34, 37, 40, 41, 43, 45, 46, 51, 52, 56, 56, 62, 62, 64, 66, 67, 83, 95, 96, 102, 103, 104, 115, 116, 118, 120, 121, 121, 132, 152, 155, 160]}, "(0, ζ, 0)": {"ζ = 0": [0, 0, 0, 15, 34, 37, 40, 40, 47, 48, 53, 53, 53, 54, 56, 57, 61, 63, 65, 75, 80, 95, 97, 100, 103, 104, 116, 116, 119, 120, 120, 121, 132, 152, 158, 158], "ζ = 1/2*": [10, 14, 15, 19, 34, 38, 41, 42, 42, 47, 49, 50, 54, 55, 56, 61, 61, 65, 65, 72, 82, 95, 96, 101, 103, 104, 115, 116, 119, 120, 120, 121, 132, 152, 156, 159], "ζ = 1": [8, 20, 20, 28, 34, 37, 40, 41, 43, 45, 46, 51, 52, 56, 56, 62, 62, 64, 66, 67, 83, 95, 96, 102, 103, 104, 115, 116, 118, 120, 121, 121, 132, 152, 155, 160]}, "(0, 0, ζ)": {"ζ = 0": [0, 0, 0, 26, 34, 37, 40, 40, 48, 51, 53, 53, 53, 56, 57, 61, 63, 65, 68, 80, 90, 95, 97, 103, 104, 114, 116, 117, 119, 120, 121, 124, 132, 147, 158, 163], "ζ = 1/4*": [9, 11, 22, 24, 29, 40, 40, 42, 45, 51, 53, 53, 54, 56, 57, 60, 62, 67, 67, 77, 95, 95, 96, 103, 104, 112, 116, 119, 120, 120, 121, 124, 134, 145, 159, 163], "ζ = 1/2": [17, 17, 21, 21, 37, 37, 41, 41, 48, 48, 52, 52, 55, 55, 59, 59, 64, 64, 71, 71, 96, 96, 101, 101, 107, 107, 117, 117, 120, 120, 123, 123, 139, 139, 161, 161]}}, "density_of_states": {"bin_width_cm-1": 10, "percent_of_modes": [0, 1, 4, 8, 12, 12, 13, 6, 4, 9, 5, 9, 4, 7, 1, 5, 0], "percent_imaginary": 0.1}, "mean_frequency_cm-1": null, "zero_point_energy_meV_per_atom": null, "vibrational_entropy_J_per_K_mol_atoms": null, "isochoric_heat_capacity_J_per_K_mol_atoms": null}, "structure": {"cell": {"a": 4.581, "b": 16.568, "c": 11.889}, "sites": [["Cs", "4c", 0, 0.2528, 0.25], ["Bi", "4a", 0, 0, 0], ["Cd", "4c", 0, 0.544, 0.25], ["Te", "4c", 0, 0.9379, 0.25], ["Te", "8f", 0, 0.3717, 0.5445]], "relaxed_in": "r²SCAN+rVV10", "starting_structure": "a calculated one, made by putting other elements into a structure from the Materials Project or the Crystallography Open Database and relaxing it with the learned potential PET-OMat"}, "ground_state": {"method": "r²SCAN+rVV10", "program": "our DFT code", "energy_above_hull_meV_per_atom": 0, "magnetic_order": "none"}, "notes_on_the_results": {"notes": ["There are imaginary modes at 1 of the 6 wavevectors that were calculated. The lowest calculated mode is 14i cm⁻¹ at q = (1/2, 1/2, 0). It has 93% of its kinetic energy on Bi. Bi moves furthest. So the crystal would probably distort at 0 K, unless zero-point motion prevents it. Heat can make such a structure stable, which harmonic phonons can't show.", "The sums over the modes don't count as values, since they need every mode to be real. With every imaginary mode taken as a real one of the same size, the sums over the zone give a mean frequency of 81 cm⁻¹, a zero-point energy of 15.0 meV per atom, and at 298 K an entropy of 51.8 and a heat capacity of 24.6 J/(K·mol of atoms)."]}, "run_times": {"this_property": ["Our DFT code, r²SCAN+rVV10 single point, 56 runs: from 17 s (12 atoms, 64 k-points) to 2.2 min (24 atoms, 32 k-points) on 16 vCPUs (Intel Xeon), summing to 43 min.", "Our DFT code, r²SCAN DFPT permittivity and Born charges with their ground state (12 atoms, 81 k-points, 375-point k-mesh for the density and further k-points of its own for the field's response): 5.2 min on 16 vCPUs (Intel Xeon).", "phonopy, phonon spectrum and thermal properties from given force constants (12 atoms): 5 s on 4 vCPUs (Intel Xeon).", "phonopy, phonon density of states from given force constants (12 atoms): 2 s on 4 vCPUs (Intel Xeon).", "phonopy, phonon dispersion from given force constants (12 atoms): 1 s on 4 vCPUs (Intel Xeon).", "Together these used 13 vCPU-hours."]}}